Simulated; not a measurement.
{"formula": "Ag2Zn2Ga", "space_group": "C2/c", "property": "plasma frequency and Fermi velocity", "method": {"name": "r²SCAN", "program": "The DFT code and BoltzTraP2 26.3.1", "known_error": "In our tests on 28 metals, its plasma frequencies missed the measured ones by 13% in the median and were mostly too high, most of all in the magnets Fe and FeSn, at 1.7 and 2.6 times the measured."}, "notes": ["BoltzTraP2 interpolated the bands from 988 irreducible k-points. The sums over the Fermi surface are at 300 K, without spin–orbit coupling. The plasma frequency is Drude's, unscreened. All electrons are taken to have one mean free path λ, which isn't calculated. Correlations that make electrons heavier are left out."], "values": {"plasma_frequency_eV": 7.41, "rms_fermi_velocity_1e5_m_per_s": 12.2, "resistivity_times_mean_free_path_1e-16_ohm_m2": 11.5, "lowest_plasma_frequency_eV": 7.17, "highest_plasma_frequency_eV": 7.76, "resistivity_times_mean_free_path_along_best_axis_1e-16_ohm_m2": 10.7, "resistivity_times_mean_free_path_along_worst_axis_1e-16_ohm_m2": 12.0}, "structure": {"cell": {"a": 9.349, "b": 4.985, "c": 7.192, "beta": 109.93}, "sites": [["Ag", "8f", 0.1924, 0.1586, 0.1511], ["Zn", "8f", 0.1033, 0.338, 0.454], ["Ga", "4e", 0, 0.8121, 0.25]], "relaxed_in": "r²SCAN", "starting_structure": "a calculated one from the Alexandria database"}, "ground_state": {"method": "r²SCAN", "program": "dft", "energy_above_hull_meV_per_atom": 39, "magnetic_order": "none"}, "notes_on_the_results": {"notes": ["The plasma frequency is 7.76 eV at 12° from c, 7.27 at 12° from the normal to the bc plane and 7.17 along b, with a root mean square of 7.41. On their own k-mesh, these sums have 0.22 states per eV and atom at the Fermi level.", "The resistivity times λ is 10.7 × 10⁻¹⁶ Ω m² at 8° from the normal to the ab plane, 11.8 along b and 12.0 at 8° from a, with a harmonic mean of 11.5."]}, "run_times": {"this_property": ["r²SCAN single point with band energies, 5 runs (10 atoms, 300 k-points): from 11 s (bands at 137 k-points) to 28 s (bands at 988 k-points) on 16 vCPUs (AMD EPYC), summing to 93 s.", "BoltzTraP2, band interpolation and Boltzmann transport, 3 runs (10 atoms, 4 bands): from 7 s (137 irreducible k-points) to 11 s (988 irreducible k-points) on 4 vCPUs (AMD EPYC), summing to 26 s.", "Together these used 27 vCPU-minutes."]}}